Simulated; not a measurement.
{"material": "amorphous Lu₀.₆Ga₀.₄O₁.₀₉N₀.₂₇ on SiGe", "family": "amorphous insulators on silicon, germanium and other cubic channels", "design": {"channel": "SiGe", "host": "Lu", "guest": "Ga", "share": 0.4, "nitrogen": 0.2}, "what": "one periodic stack of amorphous Lu₀.₆Ga₀.₄O₁.₀₉N₀.₂₇ and SiGe(001), with two interfaces", "formula": "Ga22Lu33Ge44N19O70Si44", "method": "A stack is periodic, with two abrupt interfaces on SiGe(001), and has no native oxide, interlayer, hydrogen or fixed charge. The insulator has just enough extra anions to take the electrons of the faces' cut bonds. The channel is an unstrained, ordered cell of eight atoms, and not a random alloy. The insulator was melted and quenched between the faces by the learned potential PET-MAD, with every mass set to 25 u, under restraints that keep the channel whole, its back bonds free of anions, the anions apart and the film unpolarised. Then r²SCAN relaxed it for up to about eight steps at one k-point, with the channel's inner planes held, and lined up the two sides by the potentials at their atoms. The insulator's edges are medians over 6 cells of the glass alone, which PET-MAD quenched and r²SCAN relaxed. They are from PBE0 with 1/ε∞ of exact exchange, in one snapshot of PET-MAD's zero-point and 300 K vibrations. The channel's edges are HSE06's at r²SCAN's lattice, with the valence edge raised as spin–orbit coupling raises r²SCAN's. The code is our DFT code, but for the channel's lattice and spin–orbit shift and the glass's ε∞, which are VASP's.", "check_against_measurements": {"summary": "This method failed its check, against internal photoemission from one group on 12 channels and photoemission from seven groups on silicon. Between channels, a change in the insulator's conduction edge over the channel's valence edge was 0.68 eV off (root mean square), where 0.5 was allowed and predicting no change gives 0.70. A change of insulator was 0.69 eV off for electrons, against 0.64, and 0.87 for holes, against 0.92. Without silica, both were about twice as far off as predicting no change. Against internal photoemission, the conduction edges of insulators other than silica lay 0.5 eV too low on silicon, on average, and 0.5 eV too high on germanium. Barriers for holes were 0.7 eV too high on average, and Al₂O₃'s and HfO₂'s on silicon 0.9 to 2.3 eV too high. Nine of the alloy channels weren't compared, SiGe among them. The channel's gap, which the barrier for electrons subtracts, is unchecked, as are the density, the permittivity and the bonds.", "properties": {}}, "caveats": ["The potential feels no long-range field, and it sets where the ions near the interface end up, and so the interface's dipole. Melting eight pairs again in r²SCAN moved their mean barriers by up to 0.7 eV, and the standard errors leave that out.", "A stack has a gap if r²SCAN gives it over 0.3 eV at its one k-point. The others are averaged in, and the mean is unsound if they are the majority.", "By our own rule, a cell is partly crystallised if its cations' strongest Bragg peak is over half a perfect crystal's. Glassy ones have 0.15 to 0.4 of it, and some lie between.", "The hybrid's gaps of these glasses can miss those of real films by about 2 eV either way. Silica's is 9.9 eV against a measured 8.9 (Afanas'ev and Stesmans, 2000)."], "this_stack": {"electron_barrier_ev": 1.57, "hole_barrier_ev": 1.643, "r2scan_gap_at_one_k_point_ev": 0.055}, "mean_of_all_stacks": {"electron_barrier_ev": 1.302, "hole_barrier_ev": 1.909, "percent_with_a_gap": 50.0}, "partly_crystallised": false, "strongest_bragg_peak_of_the_cations": 0.172, "mean_atom_of_the_channel_faces": {"bonds_to_insulator_anions": 2.0, "bonds_to_insulator_cations": 0.062, "bonds_along_the_face": 0.0, "share_with_under_four_bonds": 0.062}, "largest_force_left_ev_angstrom": 0.79, "quench_ps": 13.8, "structure_from_learned_potential": {"lattice_angstrom": [[11.106, 0.0, 0.0], [0.0, 11.106, 0.0], [0.0, 0.0, 31.654]], "sites_fractional": [["Si", 0.0488, 0.9971, 0.4428], ["Ge", 0.2036, 0.2503, 0.4344], ["Si", 0.9745, 0.4891, 0.4326], ["Ge", 0.2668, 0.7565, 0.4323], ["Si", 0.4703, 0.9695, 0.4446], ["Ge", 0.7544, 0.2782, 0.437], ["Si", 0.5132, 0.4933, 0.4515], ["Ge", 0.7895, 0.8076, 0.4435], ["Si", 0.1073, 0.3834, 0.3874], ["Ge", 0.3739, 0.1286, 0.4012], ["Si", 0.1348, 0.8763, 0.3902], ["Ge", 0.3885, 0.6053, 0.3989], ["Si", 0.6158, 0.3894, 0.3951], ["Ge", 0.8543, 0.1176, 0.3954], ["Si", 0.6168, 0.8715, 0.3995], ["Ge", 0.8758, 0.6477, 0.396], ["Si", 0.9937, 0.2421, 0.3501], ["Ge", 0.2559, 0.0089, 0.3504], ["Si", 0.0072, 0.7533, 0.3499], ["Ge", 0.2493, 0.5024, 0.3507], ["Si", 0.5, 0.2504, 0.3541], ["Ge", 0.732, 0.9927, 0.3506], ["Si", 0.5036, 0.7414, 0.3537], ["Ge", 0.7488, 0.5102, 0.352], ["Si", 0.1223, 0.125, 0.307], ["Ge", 0.3778, 0.375, 0.307], ["Si", 0.1223, 0.625, 0.307], ["Ge", 0.3778, 0.875, 0.307], ["Si", 0.6223, 0.125, 0.307], ["Ge", 0.8778, 0.375, 0.307], ["Si", 0.6223, 0.625, 0.307], ["Ge", 0.8778, 0.875, 0.307], ["Si", 0.0027, 0.0, 0.2631], ["Ge", 0.2472, 0.25, 0.2631], ["Si", 0.0027, 0.5, 0.2631], ["Ge", 0.2472, 0.75, 0.2631], ["Si", 0.5027, 0.0, 0.2631], ["Ge", 0.7472, 0.25, 0.2631], ["Si", 0.5027, 0.5, 0.2631], ["Ge", 0.7472, 0.75, 0.2631], ["Si", 0.1223, 0.375, 0.2193], ["Ge", 0.3778, 0.125, 0.2193], ["Si", 0.1223, 0.875, 0.2193], ["Ge", 0.3778, 0.625, 0.2193], ["Si", 0.6223, 0.375, 0.2193], ["Ge", 0.8778, 0.125, 0.2193], ["Si", 0.6223, 0.875, 0.2193], ["Ge", 0.8778, 0.625, 0.2193], ["Si", 0.0027, 0.25, 0.1754], ["Ge", 0.2472, 0.0, 0.1754], ["Si", 0.0027, 0.75, 0.1754], ["Ge", 0.2472, 0.5, 0.1754], ["Si", 0.5027, 0.25, 0.1754], ["Ge", 0.7472, 0.0, 0.1754], ["Si", 0.5027, 0.75, 0.1754], ["Ge", 0.7472, 0.5, 0.1754], ["Si", 0.1223, 0.125, 0.1316], ["Ge", 0.3778, 0.375, 0.1316], ["Si", 0.1223, 0.625, 0.1316], ["Ge", 0.3778, 0.875, 0.1316], ["Si", 0.6223, 0.125, 0.1316], ["Ge", 0.8778, 0.375, 0.1316], ["Si", 0.6223, 0.625, 0.1316], ["Ge", 0.8778, 0.875, 0.1316], ["Si", 0.0047, 0.0018, 0.0872], ["Ge", 0.2513, 0.2433, 0.0849], ["Si", 0.0173, 0.4874, 0.0858], ["Ge", 0.252, 0.7398, 0.0884], ["Si", 0.5147, 0.994, 0.0862], ["Ge", 0.756, 0.2389, 0.0849], ["Si", 0.5117, 0.4944, 0.0884], ["Ge", 0.756, 0.741, 0.087], ["Si", 0.1312, 0.36, 0.0363], ["Ge", 0.3903, 0.1186, 0.0423], ["Si", 0.1259, 0.8703, 0.0479], ["Ge", 0.374, 0.6013, 0.0457], ["Si", 0.6373, 0.3756, 0.0431], ["Ge", 0.8922, 0.1192, 0.0367], ["Si", 0.6428, 0.8708, 0.0417], ["Ge", 0.8948, 0.6163, 0.0446], ["Si", 0.0178, 0.2267, 0.9845], ["Ge", 0.2696, 0.9675, 0.0019], ["Si", 0.9986, 0.7605, 0.0029], ["Ge", 0.2711, 0.4775, 0.9879], ["Si", 0.4998, 0.2667, 0.002], ["Ge", 0.7924, 0.9686, 0.987], ["Si", 0.4961, 0.7451, 0.0114], ["Ge", 0.8044, 0.4629, 0.9976], ["O", 0.7856, 0.5115, 0.9437], ["O", 0.0874, 0.1584, 0.8535], ["Ga", 0.2269, 0.2656, 0.8487], ["O", 0.6514, 0.4348, 0.6795], ["O", 0.4161, 0.2009, 0.5435], ["O", 0.3639, 0.493, 0.6609], ["Ga", 0.8766, 0.1279, 0.7644], ["O", 0.7307, 0.5222, 0.7627], ["N", 0.6759, 0.8219, 0.5551], ["Ga", 0.5779, 0.4862, 0.8414], ["O", 0.8923, 0.5125, 0.6752], ["O", 0.5693, 0.601, 0.4789], ["Lu", 0.4642, 0.813, 0.647], ["O", 0.5779, 0.7685, 0.8046], ["O", 0.5736, 0.2174, 0.9603], ["O", 0.1581, 0.3794, 0.7045], ["O", 0.4686, 0.9657, 0.6969], ["Lu", 0.9042, 0.575, 0.6043], ["O", 0.735, 0.6609, 0.6291], ["O", 0.5149, 0.6883, 0.7017], ["O", 0.7914, 0.5905, 0.5374], ["Lu", 0.57, 0.8537, 0.7436], ["O", 0.3083, 0.683, 0.9001], ["N", 0.9642, 0.7805, 0.555], ["Lu", 0.274, 0.5974, 0.6112], ["Ga", 0.3439, 0.2651, 0.5941], ["O", 0.0808, 0.1376, 0.4348], ["Ga", 0.9015, 0.8384, 0.7428], ["O", 0.0298, 0.4724, 0.5619], ["Lu", 0.1662, 0.5223, 0.5168], ["O", 0.005, 0.2188, 0.9298], ["O", 0.2586, 0.9333, 0.9462], ["N", 0.4043, 0.9012, 0.8611], ["Lu", 0.667, 0.1901, 0.8224], ["O", 0.3954, 0.3482, 0.9779], ["Lu", 0.0678, 0.5584, 0.7023], ["Lu", 0.6528, 0.6257, 0.9158], ["N", 0.2043, 0.3379, 0.4818], ["Ga", 0.7422, 0.8226, 0.6117], ["Lu", 0.3497, 0.7579, 0.8199], ["O", 0.7732, 0.2413, 0.8842], ["O", 0.8252, 0.0651, 0.8195], ["Lu", 0.0885, 0.1342, 0.6934], ["O", 0.2898, 0.3875, 0.886], ["O", 0.8955, 0.8427, 0.9802], ["O", 0.084, 0.9518, 0.488], ["O", 0.8305, 0.3983, 0.5974], ["O", 0.9005, 0.9868, 0.4312], ["Ga", 0.1424, 0.0917, 0.7985], ["Lu", 0.5351, 0.4707, 0.628], ["Lu", 0.5981, 0.628, 0.5461], ["Lu", 0.0665, 0.535, 0.8254], ["N", 0.7767, 0.0202, 0.9333], ["O", 0.914, 0.7682, 0.7994], ["N", 0.5509, 0.1246, 0.8751], ["O", 0.0844, 0.6159, 0.6355], ["O", 0.4742, 0.2793, 0.6315], ["Lu", 0.5545, 0.9834, 0.5516], ["Lu", 0.6048, 0.3587, 0.7413], ["O", 0.123, 0.1142, 0.9833], ["O", 0.1415, 0.9294, 0.5877], ["O", 0.5341, 0.0185, 0.4862], ["Lu", 0.1491, 0.0662, 0.9174], ["N", 0.674, 0.1236, 0.5692], ["O", 0.234, 0.6694, 0.5538], ["Lu", 0.0739, 0.8109, 0.6421], ["Ga", 0.9524, 0.944, 0.5762], ["O", 0.2634, 0.1535, 0.7196], ["N", 0.0422, 0.184, 0.7615], ["O", 0.7363, 0.1495, 0.6643], ["N", 0.773, 0.2669, 0.7619], ["Lu", 0.594, 0.2772, 0.5372], ["O", 0.5887, 0.4447, 0.5656], ["O", 0.2802, 0.7613, 0.6554], ["O", 0.1172, 0.9302, 0.7823], ["N", 0.306, 0.1401, 0.8117], ["O", 0.4043, 0.8533, 0.996], ["O", 0.6491, 0.9137, 0.6499], ["Lu", 0.4207, 0.8223, 0.9255], ["Lu", 0.0698, 0.2987, 0.5924], ["Lu", 0.9071, 0.0806, 0.8791], ["Lu", 0.5976, 0.9142, 0.8487], ["O", 0.0023, 0.5262, 0.4808], ["O", 0.1648, 0.9632, 0.6726], ["Ga", 0.2522, 0.0177, 0.6212], ["O", 0.4176, 0.9761, 0.6068], ["Lu", 0.7331, 0.6104, 0.6961], ["O", 0.9854, 0.2394, 0.6494], ["Lu", 0.9089, 0.3942, 0.9048], ["N", 0.8967, 0.0032, 0.7226], ["O", 0.029, 0.7614, 0.7094], ["O", 0.4746, 0.6517, 0.6029], ["N", 0.5259, 0.4822, 0.899], ["N", 0.7491, 0.7642, 0.7386], ["Ga", 0.3907, 0.0669, 0.8577], ["O", 0.0369, 0.549, 0.8911], ["O", 0.6024, 0.8031, 0.9012], ["O", 0.7317, 0.2852, 0.4923], ["N", 0.2261, 0.1845, 0.6248], ["O", 0.3043, 0.1617, 0.8984], ["Lu", 0.1434, 0.8176, 0.529], ["O", 0.7041, 0.5964, 0.8452], ["Ga", 0.732, 0.6807, 0.7932], ["O", 0.9951, 0.474, 0.7611], ["O", 0.4714, 0.3823, 0.4824], ["O", 0.9472, 0.2366, 0.5457], ["Ga", 0.812, 0.0015, 0.6711], ["O", 0.241, 0.6427, 0.7336], ["Lu", 0.4496, 0.2933, 0.9103], ["O", 0.5804, 0.0284, 0.7866], ["Ga", 0.3357, 0.3285, 0.5157], ["O", 0.3665, 0.8702, 0.4569], ["Ga", 0.8478, 0.408, 0.7825], ["O", 0.154, 0.712, 0.831], ["O", 0.4156, 0.4437, 0.7387], ["Ga", 0.375, 0.4202, 0.796], ["N", 0.2805, 0.4081, 0.5682], ["O", 0.9109, 0.3508, 0.9791], ["Ga", 0.1112, 0.3385, 0.7595], ["Ga", 0.3807, 0.5883, 0.7103], ["O", 0.5363, 0.6813, 0.9675], ["O", 0.4082, 0.5674, 0.8262], ["Lu", 0.3368, 0.3054, 0.6888], ["O", 0.188, 0.6937, 0.4747], ["Ga", 0.8383, 0.1178, 0.5605], ["O", 0.5028, 0.2126, 0.714], ["Lu", 0.8774, 0.412, 0.5232], ["N", 0.0394, 0.9118, 0.8825], ["N", 0.5342, 0.3502, 0.8092], ["Lu", 0.1142, 0.7219, 0.9058], ["Lu", 0.2135, 0.8365, 0.726], ["Ga", 0.8198, 0.7583, 0.5252], ["O", 0.3688, 0.8661, 0.7642], ["Lu", 0.8198, 0.3284, 0.6583], ["Ga", 0.0418, 0.846, 0.8278], ["N", 0.2074, 0.3925, 0.8055], ["O", 0.0862, 0.6964, 0.9702], ["Lu", 0.5538, 0.1029, 0.656], ["N", 0.8903, 0.8972, 0.6314], ["Lu", 0.4106, 0.0778, 0.7537], ["Ga", 0.6691, 0.1388, 0.9188], ["O", 0.8764, 0.3832, 0.4436], ["O", 0.9088, 0.4175, 0.8364], ["Ga", 0.3673, 0.5346, 0.8869]]}, "structure_after_r2scan": {"lattice_angstrom": [[11.106, 0.0, 0.0], [0.0, 11.106, 0.0], [0.0, 0.0, 31.654]], "sites_fractional": [["Si", 0.0532, 0.0204, 0.445], ["Ge", 0.2187, 0.2677, 0.4354], ["Si", 0.9729, 0.4876, 0.4322], ["Ge", 0.2566, 0.7663, 0.4325], ["Si", 0.4683, 0.9702, 0.4442], ["Ge", 0.75, 0.2826, 0.4365], ["Si", 0.5266, 0.5197, 0.4455], ["Ge", 0.7322, 0.7456, 0.4491], ["Si", 0.1105, 0.388, 0.3866], ["Ge", 0.3762, 0.1329, 0.4005], ["Si", 0.1249, 0.8868, 0.392], ["Ge", 0.3825, 0.6188, 0.3987], ["Si", 0.6156, 0.3925, 0.3938], ["Ge", 0.8529, 0.1261, 0.396], ["Si", 0.6122, 0.8693, 0.3984], ["Ge", 0.8659, 0.6408, 0.3956], ["Si", 0.9955, 0.2442, 0.351], ["Ge", 0.2548, 0.0087, 0.351], ["Si", 0.0031, 0.7544, 0.3519], ["Ge", 0.2519, 0.5052, 0.3503], ["Si", 0.5007, 0.2514, 0.3532], ["Ge", 0.7363, 0.9921, 0.3521], ["Si", 0.5009, 0.7448, 0.3523], ["Ge", 0.75, 0.5063, 0.3503], ["Si", 0.1223, 0.125, 0.307], ["Ge", 0.3778, 0.375, 0.307], ["Si", 0.1223, 0.625, 0.307], ["Ge", 0.3778, 0.875, 0.307], ["Si", 0.6223, 0.125, 0.307], ["Ge", 0.8778, 0.375, 0.307], ["Si", 0.6223, 0.625, 0.307], ["Ge", 0.8778, 0.875, 0.307], ["Si", 0.0027, 0.0, 0.2631], ["Ge", 0.2472, 0.25, 0.2631], ["Si", 0.0027, 0.5, 0.2631], ["Ge", 0.2472, 0.75, 0.2631], ["Si", 0.5027, 0.0, 0.2631], ["Ge", 0.7472, 0.25, 0.2631], ["Si", 0.5027, 0.5, 0.2631], ["Ge", 0.7472, 0.75, 0.2631], ["Si", 0.1223, 0.375, 0.2193], ["Ge", 0.3778, 0.125, 0.2193], ["Si", 0.1223, 0.875, 0.2193], ["Ge", 0.3778, 0.625, 0.2193], ["Si", 0.6223, 0.375, 0.2193], ["Ge", 0.8778, 0.125, 0.2193], ["Si", 0.6223, 0.875, 0.2193], ["Ge", 0.8778, 0.625, 0.2193], ["Si", 0.0027, 0.25, 0.1754], ["Ge", 0.2472, 0.0, 0.1754], ["Si", 0.0027, 0.75, 0.1754], ["Ge", 0.2472, 0.5, 0.1754], ["Si", 0.5027, 0.25, 0.1754], ["Ge", 0.7472, 0.0, 0.1754], ["Si", 0.5027, 0.75, 0.1754], ["Ge", 0.7472, 0.5, 0.1754], ["Si", 0.1223, 0.125, 0.1316], ["Ge", 0.3778, 0.375, 0.1316], ["Si", 0.1223, 0.625, 0.1316], ["Ge", 0.3778, 0.875, 0.1316], ["Si", 0.6223, 0.125, 0.1316], ["Ge", 0.8778, 0.375, 0.1316], ["Si", 0.6223, 0.625, 0.1316], ["Ge", 0.8778, 0.875, 0.1316], ["Si", 0.0126, 0.9938, 0.089], ["Ge", 0.2506, 0.2447, 0.0853], ["Si", 0.0115, 0.4942, 0.0868], ["Ge", 0.2542, 0.7377, 0.0894], ["Si", 0.5123, 0.9962, 0.0866], ["Ge", 0.7618, 0.238, 0.0842], ["Si", 0.5121, 0.4933, 0.0896], ["Ge", 0.7539, 0.7434, 0.0871], ["Si", 0.1339, 0.3767, 0.0394], ["Ge", 0.3862, 0.1192, 0.0416], ["Si", 0.1257, 0.8615, 0.0483], ["Ge", 0.3836, 0.6096, 0.0467], ["Si", 0.6312, 0.3726, 0.0445], ["Ge", 0.8994, 0.0925, 0.0345], ["Si", 0.6432, 0.8775, 0.0423], ["Ge", 0.8869, 0.6177, 0.0436], ["Si", 0.0132, 0.2817, 0.987], ["Ge", 0.2751, 0.9545, 0.0048], ["Si", 0.9959, 0.7576, 0.0025], ["Ge", 0.2798, 0.4829, 0.9928], ["Si", 0.4964, 0.2667, 0.0025], ["Ge", 0.7858, 0.9616, 0.984], ["Si", 0.5022, 0.7513, 0.0112], ["Ge", 0.7851, 0.4659, 0.9992], ["O", 0.7832, 0.5041, 0.9439], ["O", 0.0656, 0.1793, 0.8603], ["Ga", 0.2011, 0.2868, 0.8483], ["O", 0.6315, 0.4389, 0.679], ["O", 0.4105, 0.2229, 0.5384], ["O", 0.3418, 0.4971, 0.6621], ["Ga", 0.8553, 0.1318, 0.7646], ["O", 0.6992, 0.522, 0.7614], ["N", 0.6633, 0.8204, 0.5563], ["Ga", 0.5567, 0.4859, 0.8414], ["O", 0.8748, 0.519, 0.6768], ["O", 0.6109, 0.6287, 0.4672], ["Lu", 0.4493, 0.818, 0.6461], ["O", 0.553, 0.7739, 0.8026], ["O", 0.5681, 0.2197, 0.9607], ["O", 0.1386, 0.3906, 0.7057], ["O", 0.4467, 0.9725, 0.6962], ["Lu", 0.894, 0.5726, 0.6055], ["O", 0.7273, 0.6647, 0.6284], ["O", 0.499, 0.6949, 0.7021], ["O", 0.7851, 0.5875, 0.5397], ["Lu", 0.5568, 0.8661, 0.7415], ["O", 0.2989, 0.681, 0.9068], ["N", 0.9519, 0.7852, 0.5548], ["Lu", 0.2614, 0.6042, 0.6112], ["Ga", 0.3261, 0.2771, 0.5891], ["O", 0.1014, 0.1553, 0.4366], ["Ga", 0.8935, 0.8369, 0.7443], ["O", 0.0263, 0.469, 0.5613], ["Lu", 0.1617, 0.5333, 0.5177], ["O", 0.0391, 0.2924, 0.9366], ["O", 0.2358, 0.9424, 0.9506], ["N", 0.3904, 0.907, 0.8616], ["Lu", 0.6432, 0.194, 0.8205], ["O", 0.3898, 0.3501, 0.9805], ["Lu", 0.0518, 0.5681, 0.702], ["Lu", 0.6462, 0.6237, 0.9145], ["N", 0.2212, 0.3675, 0.4792], ["Ga", 0.7309, 0.8273, 0.6129], ["Lu", 0.3463, 0.765, 0.8168], ["O", 0.7733, 0.2437, 0.8846], ["O", 0.7989, 0.059, 0.8182], ["Lu", 0.0581, 0.1223, 0.699], ["O", 0.2786, 0.3881, 0.8876], ["O", 0.8962, 0.8423, 0.9789], ["O", 0.092, 0.9711, 0.4893], ["O", 0.8429, 0.3886, 0.6026], ["O", 0.9079, 0.025, 0.4361], ["Ga", 0.1305, 0.1072, 0.7978], ["Lu", 0.5102, 0.4662, 0.6283], ["Lu", 0.5923, 0.6256, 0.55], ["Lu", 0.0357, 0.5734, 0.8195], ["N", 0.7761, 0.026, 0.9323], ["O", 0.942, 0.7613, 0.7972], ["N", 0.5403, 0.1264, 0.8764], ["O", 0.0701, 0.6204, 0.6351], ["O", 0.4519, 0.2786, 0.6299], ["Lu", 0.5439, 0.9823, 0.5517], ["Lu", 0.5785, 0.361, 0.7401], ["O", 0.0269, 0.1333, 0.9955], ["O", 0.1243, 0.9398, 0.587], ["O", 0.5318, 0.0167, 0.4862], ["Lu", 0.1301, 0.0805, 0.9202], ["N", 0.6604, 0.1226, 0.5702], ["O", 0.2235, 0.6839, 0.5548], ["Lu", 0.0591, 0.8171, 0.6405], ["Ga", 0.9373, 0.9484, 0.5758], ["O", 0.2356, 0.1588, 0.7222], ["N", 0.0182, 0.1963, 0.7658], ["O", 0.7138, 0.1522, 0.6678], ["N", 0.7519, 0.2711, 0.7615], ["Lu", 0.5923, 0.2806, 0.5395], ["O", 0.5989, 0.4451, 0.5706], ["O", 0.2675, 0.7649, 0.6568], ["O", 0.1145, 0.9471, 0.7802], ["N", 0.2868, 0.1564, 0.8161], ["O", 0.4048, 0.8549, 0.9943], ["O", 0.6347, 0.9117, 0.6529], ["Lu", 0.4133, 0.8235, 0.9237], ["Lu", 0.03, 0.2953, 0.5964], ["Lu", 0.8934, 0.0771, 0.8734], ["Lu", 0.5835, 0.9219, 0.8475], ["O", 0.9995, 0.5298, 0.4799], ["O", 0.1523, 0.9705, 0.6705], ["Ga", 0.2337, 0.0325, 0.6197], ["O", 0.4022, 0.9847, 0.6064], ["Lu", 0.7129, 0.6159, 0.6951], ["O", 0.9617, 0.2264, 0.6551], ["Lu", 0.9064, 0.4077, 0.8985], ["N", 0.8828, 0.0047, 0.7241], ["O", 0.0189, 0.7706, 0.708], ["O", 0.466, 0.6548, 0.6038], ["N", 0.5132, 0.4833, 0.9002], ["N", 0.738, 0.7661, 0.7423], ["Ga", 0.3713, 0.0732, 0.8604], ["O", 0.014, 0.5737, 0.8866], ["O", 0.5901, 0.8009, 0.8983], ["O", 0.7214, 0.2898, 0.4913], ["N", 0.2071, 0.2004, 0.6211], ["O", 0.2957, 0.1551, 0.9063], ["Lu", 0.129, 0.8266, 0.5287], ["O", 0.6832, 0.5981, 0.8443], ["Ga", 0.6937, 0.6747, 0.7913], ["O", 0.9701, 0.4852, 0.759], ["O", 0.4876, 0.4366, 0.4857], ["O", 0.9288, 0.2384, 0.5432], ["Ga", 0.7967, 0.0071, 0.672], ["O", 0.2272, 0.6517, 0.736], ["Lu", 0.4382, 0.2921, 0.9105], ["O", 0.56, 0.0368, 0.786], ["Ga", 0.3522, 0.3677, 0.5142], ["O", 0.3639, 0.8728, 0.4563], ["Ga", 0.8257, 0.4143, 0.7806], ["O", 0.1592, 0.727, 0.8346], ["O", 0.3963, 0.4498, 0.7395], ["Ga", 0.3517, 0.4276, 0.7959], ["N", 0.3024, 0.4374, 0.5674], ["O", 0.8753, 0.33, 0.9944], ["Ga", 0.0874, 0.3512, 0.7602], ["Ga", 0.3636, 0.5934, 0.7107], ["O", 0.5454, 0.6851, 0.9689], ["O", 0.3944, 0.5711, 0.8279], ["Lu", 0.3063, 0.3054, 0.6865], ["O", 0.1795, 0.703, 0.4749], ["Ga", 0.822, 0.1159, 0.5565], ["O", 0.4747, 0.2169, 0.7128], ["Lu", 0.8747, 0.4164, 0.5204], ["N", 0.0371, 0.9272, 0.8813], ["N", 0.5101, 0.3506, 0.8097], ["Lu", 0.1073, 0.7329, 0.9054], ["Lu", 0.2074, 0.8425, 0.7227], ["Ga", 0.8086, 0.7574, 0.5261], ["O", 0.3564, 0.8788, 0.7634], ["Lu", 0.8033, 0.3297, 0.6635], ["Ga", 0.051, 0.8603, 0.8263], ["N", 0.1821, 0.4116, 0.8059], ["O", 0.0832, 0.6925, 0.9701], ["Lu", 0.5326, 0.108, 0.6556], ["N", 0.8766, 0.9057, 0.6318], ["Lu", 0.3869, 0.0842, 0.7542], ["Ga", 0.6652, 0.1447, 0.918], ["O", 0.8776, 0.3807, 0.4448], ["O", 0.8903, 0.4357, 0.8335], ["Ga", 0.354, 0.537, 0.8873]]}, "definitions": "The barrier for holes is the channel's valence edge less the insulator's, and that for electrons is the insulator's conduction edge less the channel's. By our own rule, the glass's valence edge passes over one filled level for every 20 anions, which in oxides usually puts it 0.2 to 0.7 eV under the highest, and with nitrogen can put it further. Its conduction edge passes over up to as many empty levels that are spread over fewer than ten atoms.", "run_times": ["r²SCAN and HSE06 on the channel's crystal in our DFT code (8 atoms): 40 s on 16 vCPUs (AMD EPYC).", "melt, quench and vibrations of the glass with PET-MAD, 6 runs (111 atoms): 1,214 to 3,063 s each on 4 vCPUs (AMD EPYC, Intel Xeon).", "r²SCAN relaxation of the glass in our DFT code, 6 runs (111 atoms): 275 to 1,348 s each on 16 vCPUs (AMD EPYC, Intel Xeon).", "levels of the glass in our DFT code, once with HSE06 and twice with dielectric-dependent PBE0, 6 runs (111 atoms): 547 to 799 s each on 16 vCPUs (AMD EPYC).", "melt and quench of the insulator on the channel with PET-MAD, 10 runs (232 atoms): 515 to 1,871 s each on 16 vCPUs (AMD EPYC, Intel Xeon).", "r²SCAN relaxation of the stack in our DFT code, 10 runs (232 atoms): 303 to 529 s each on 16 vCPUs (AMD EPYC)."]}